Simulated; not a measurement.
{"formula": "Ag2ZnMnO4", "space_group": "P2/m", "property": "Bader charges", "method": {"name": "r²SCAN+U (U = 1.7 eV on Mn), with Bader's analysis of the density", "program": "our DFT code", "known_error": "In our tests on over 100 crystals, our DFT code's and VASP's mean charges of an element differed by 0.01 e in the median, and by about 0.3 e at most, in perchlorates, where our DFT code's match a calculation with all the electrons."}, "notes": ["A Bader charge is not an oxidation state: in a salt it's usually smaller, and in an alloy it also counts how the atoms share the space.", "Our own script averages the atoms' charges, and gives any maximum of the density on a bond between two like atoms of a non-metal or metalloid to those atoms.", "The remaining notes are on the crystal's structure and ground state.", "In our tests on oxides, the gap in r²SCAN with a U missed measured ones by 0.5 eV on average, and was about as often too wide as too narrow.", "r²SCAN+U can choose the wrong magnetic order, or give one to a crystal that really has none."], "structure": {"cell": {"a": 5.283, "b": 2.961, "c": 6.43, "beta": 106.79}, "sites": [["Ag", "1a", 0, 0, 0], ["Ag", "1e", 0.5, 0.5, 0], ["Zn", "1f", 0, 0.5, 0.5], ["Mn", "1g", 0.5, 0, 0.5], ["O", "2m", 0.136, 0, 0.3385], ["O", "2n", 0.4173, 0.5, 0.6634]], "relaxed_in": "r²SCAN+U (U = 1.7 eV on Mn)", "starting_structure": "a calculated one, made by putting other elements into a structure from the Materials Project or the Crystallography Open Database and relaxing it with the learned potential PET-OMat"}, "values": {"mean_charges_e": {"Ag": 0.54, "Zn": 1.37, "Mn": 2.0, "O": -1.11}, "mean_basin_volumes_Å3": {"Ag": 18.0, "Zn": 8.6, "Mn": 6.9, "O": 11.2}}, "ground_state": {"method": "r²SCAN+U", "program": "our DFT code", "energy_above_hull_meV_per_atom": 0, "magnetic_order": "antiferromagnetic"}, "run_times": {"this_property": ["Our DFT code, r²SCAN+U single point with Bader charges (16 atoms, 192 k-points, spin-polarised): 22 s on 16 vCPUs (AMD EPYC)."]}}